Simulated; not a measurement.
{"formula": "Sc2MgCSb", "space_group": "P4/mmm", "property": "relaxed structure and formation energy", "method": {"name": "r²SCAN", "program": "dft", "known_error": "On compounds other than oxides and halides in our tests, it missed measured formation enthalpies by 0.06 eV per atom and volumes by 1.6% on average. Its competing phases and elements may have used one too. Put on one zero, their energies agreed within 0.13 meV per atom in nine of ten, but about one magnetic run in fifty ended in another state."}, "notes": ["A learned potential took the relaxation's first steps, and DFT finished it. No distortion of lower symmetry was looked for, except any that an order of spins or orbitals brings, so the crystal may be unstable against one.", "The values with spin–orbit coupling rest on a further run, with no atom moved. All the others leave it out.", "The hull is built from a list of measured and predicted phases of these elements, in the same method. Most of those were relaxed by a learned potential and then loosely by DFT, which in a few left the potential's cell as it was.", "In our tests the cohesive energies of 22 transition metals missed by 0.4 eV per atom on average, and a compound carries its elements' errors in proportion.", "The states at the Fermi level are averaged over about 0.1 eV.", "Our list of phases has no other structure of this formula, so none was compared."], "structure": {"cell": {"a": 4.553, "c": 4.347}, "sites": [["Sc", "2e", 0, 0.5, 0.5], ["Mg", "1a", 0, 0, 0], ["C", "1b", 0, 0, 0.5], ["Sb", "1c", 0.5, 0.5, 0]], "relaxed_in": "r²SCAN", "before_relaxation": {"source": "a calculated one from the Open Quantum Materials Database", "space_group": "P4/mmm", "cell": {"a": 4.568, "c": 4.351}, "sites": [["Sc", "2e", 0, 0.5, 0.5], ["Mg", "1a", 0, 0, 0], ["C", "1b", 0, 0, 0.5], ["Sb", "1c", 0.5, 0.5, 0]]}}, "values": {"formation_energy_eV_per_atom": -0.726, "energy_above_hull_meV_per_atom": 0, "cohesive_energy_eV_per_atom": 4.71, "band_gap_eV": 0.0, "states_at_fermi_level_per_eV_per_atom": 0.37, "unenhanced_sommerfeld_coefficient_mJ_per_K2_per_mol_of_atoms": 0.87, "density_g_per_cm3": 4.57, "volume_Å3_per_atom": 18.02, "magnetic_order": "none", "formation_energy_with_spin_orbit_eV_per_atom": -0.725, "band_gap_with_spin_orbit_eV": 0.0, "states_at_fermi_level_with_spin_orbit_per_eV_per_atom": 0.37, "dimensions_of_bonding": 3, "is_polar": false, "nearest_neighbours_Å": {"Mg–C": 2.17, "Sc–C": 2.28, "Sc–Sb": 3.15}, "neighbours": {"Sc": "2 C at 2.28 Å (180° apart), 4 Mg at 3.15 Å, 4 Sb at 3.15 Å and 4 Sc at 3.22 Å", "Mg": "2 C at 2.17 Å (180° apart), 8 Sc at 3.15 Å and 4 Sb at 3.22 Å", "C": "2 Mg at 2.17 Å and 4 Sc at 2.28 Å [CMg₂Sc₄ octahedron]", "Sb": "8 Sc at 3.15 Å and 4 Mg at 3.22 Å [cuboctahedron]"}, "lowest_mixture_of_other_formulas": [{"formula": "Sc4CSb2", "space_group": "I4/mmm", "share_of_atoms": 0.509, "formation_energy_eV_per_atom": -0.993, "structure_is_from": "OQMD"}, {"formula": "ScMg2CSb", "space_group": "P4/mmm", "share_of_atoms": 0.273, "formation_energy_eV_per_atom": -0.514, "structure_is_from": "Alexandria"}, {"formula": "Sc3C4", "space_group": "P4/mnc", "share_of_atoms": 0.127, "formation_energy_eV_per_atom": -0.554, "structure_is_from": "the Materials Project"}, {"formula": "Mg", "share_of_atoms": 0.091}], "energy_above_that_mixture_meV_per_atom": -10}, "notes_on_the_results": {"notes": ["The formation energy is relative to hcp Sc (ferromagnetic in r²SCAN, unlike the real metal; the moments lower it by about 40 meV per atom), hcp Mg, graphite and rhombohedral Sb.", "The relaxed crystal is itself among the listed phases, one from Alexandria.", "No lower state came from starting with parallel spins."]}, "run_times": {"relaxation_and_ground_state": ["The learned potential PET-MAD, first guess at the structure, which DFT may not use (5 atoms): 11 s on 4 vCPUs (Intel Xeon).", "r²SCAN single point, 5 runs (5 atoms): from 6 s (360 k-points, light settings) to 14 s (360 k-points, spin-polarised, light settings) on 4 vCPUs (AMD EPYC), summing to 49 s.", "r²SCAN relaxation (5 atoms, 384 k-points, 4 steps): 10 s on 4 vCPUs (AMD EPYC).", "r²SCAN single point with band energies (5 atoms, 490 k-points, bands at 229 k-points): 16 s on 4 vCPUs (AMD EPYC).", "r²SCAN single point with density of states (5 atoms, 250 k-points, 2,000-point k-mesh for the density of states): 15 s on 4 vCPUs (AMD EPYC).", "r²SCAN+SOC single point with density of states (5 atoms, 250 k-points, 2,000-point k-mesh for the density of states): 13 s on 16 vCPUs (AMD EPYC).", "Together these used 10 vCPU-minutes."]}}